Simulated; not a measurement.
{"material": "amorphous SiO₂/largely crystalline HfO₂ with an oxide layer of 75% Ac and 25% Ga", "family": "dipole layers between amorphous silica and largely crystalline hafnia", "design": {"dopant": "Ac", "codopant": "Ga", "share": 25}, "added_cations_1e14_per_cm2": {"Ac": 5.44, "Ga": 1.81}, "method": "Learned potentials made this structure. NEP89 quenched the two films, and PET-MAD relaxed them, and then, with every mass set to 25 u, melted the middle of the stack at 5000 K, held it at 3200 K for 4.5 ps, cooled it to 1400 K in 9 ps and then to 100 K, and relaxed it. r²SCAN at 500 eV (PAW, Γ point, dipole correction) then relaxed it for up to 12 steps, towards 0.12 eV/Å. Atoms tagged 0 stayed where the potentials put them, and those tagged 2 moved as one body. The undoped stacks' and crystalline oxides' values were calculated beforehand in the DFT code, with the same PAW files. A threshold shift is the vacuum step of a blank, which is the same stack with a layer of HfO₂, less this stack's.", "check_against_measurements": "This method missed its check: for six elements, differences between mean shifts were 0.32 V off, where 0.25 was allowed and predicting no change gives 0.44. That supports a large change's direction, and not its size. The other quantities are unchecked. No measured shift was compared for Ac. No measured shift was compared for Ga.", "limits": "There is no silicon channel, gate metal or fixed charge, and the layer was put at the interface by hand. The potentials have no explicit long-range electrostatics. PET-MAD's energies favour large dipoles more than r²SCAN's do, so it probably exaggerates differences between layers. The slab's free faces can set its gap. The melt's height is fixed by an assumed volume for each oxide, which the added thickness mostly repeats.", "note": "This is one small glass. Its step scatters from glass to glass by 0.6 to 1.2 V, depending on the layer, so only the mean of many is a prediction. A state's shares are as the DFT code divides it among the atoms, and another division would give other shares.", "zero_of_the_shifts": "The blank only adds HfO₂ to HfO₂, which should shift nothing, yet its vacuum step lies 0.26 ± 0.05 V from that of the stack with no layer, for an unknown cause. So the zero of these shifts is unsure by about that much, and those from the blank were mostly more negative than the measured ones.", "threshold_shift_of_all_cells_V": {"mean": -0.491, "standard_error": 0.072, "cells": 126, "mean_from_the_stack_with_no_layer": -0.238}, "r2SCAN": {"vacuum_step_hafnia_less_silica_eV": 0.715, "slab_gap_eV": 2.888, "highest_filled_state_shares": {"Si": 0.0, "O": 0.96, "Hf": 0.04, "Ga": 0.0, "Ac": 0.0}, "lowest_empty_state_shares": {"Si": 0.1, "O": 0.66, "Hf": 0.02, "Ga": 0.15, "Ac": 0.08}, "threshold_shift_V": -1.566, "largest_force_left_eV_per_angstrom": 0.11, "dopants": {"Ac": {"effective_coordination_number": 4.79, "oxygen_bond_angstrom": 2.47, "share_of_its_oxygens_on_Si": 0.48, "share_of_its_oxygens_on_Hf": 0.57}, "Ga": {"effective_coordination_number": 3.72, "oxygen_bond_angstrom": 1.849, "share_of_its_oxygens_on_Si": 0.67, "share_of_its_oxygens_on_Hf": 0.17}}, "Si_O_Si_bridges": 41, "oxygens_on_one_Si": 14, "O_O_bonds": 0}, "structure_from_the_learned_potentials": {"cell_angstrom": [10.5, 10.5, 30.0], "elements": "Si O Si O O O O O O Si O O O O Si Si O Si O Si O O O O Si O Si Si O O Si O O Si Si Si O O O Si O Si O O O Si Si Si Si O O O O O O O O O O O Si Si O O Si O O Si O O O O O O O Hf Hf O O Hf O O O Hf O O Hf O Hf O O Hf O Hf O O Hf Hf O O Hf O O Hf O O O O Hf Hf Hf O O O O O Hf O Hf O O O O O O O O Hf Hf O O O Hf Hf Hf O O O O O O Hf Hf O O O O O Ga O O O O Ac O O Ac Ac Ga Ac Ac Ac O O", "tags": "00010100001101010001111001111001111101100101001000011001000111011110001111212111112121212121211111221211212122221112212222211211122122121222122211111111111111111111", "positions_angstrom": [[9.522, 5.212, 6.656], [1.116, 10.161, 7.867], [8.882, 2.516, 6.65], [1.591, 8.228, 9.874], [2.77, 6.05, 5.824], [9.629, 0.873, 12.971], [8.828, 3.955, 5.873], [6.67, 3.954, 9.222], [2.35, 8.626, 5.942], [1.227, 9.735, 6.277], [8.697, 8.822, 13.172], [7.478, 7.043, 11.52], [7.623, 1.512, 6.382], [4.217, 8.316, 10.281], [9.323, 7.994, 6.596], [3.376, 4.454, 9.385], [2.025, 3.406, 5.562], [4.542, 7.228, 9.107], [2.175, 1.933, 7.612], [2.802, 9.176, 10.43], [7.532, 9.654, 10.832], [0.964, 1.826, 9.876], [2.684, 2.12, 12.006], [5.944, 7.46, 8.288], [6.15, 8.318, 6.908], [2.632, 9.442, 12.012], [8.594, 4.373, 13.609], [0.004, 8.203, 9.57], [2.828, 0.096, 9.626], [8.635, 5.38, 8.024], [1.447, 2.0, 6.155], [5.855, 2.174, 11.224], [8.752, 1.486, 10.588], [5.257, 7.969, 16.3], [8.856, 6.116, 11.273], [1.529, 2.823, 11.037], [1.71, 0.561, 5.434], [4.219, 3.117, 9.595], [4.809, 3.816, 13.657], [3.375, 7.465, 6.392], [9.518, 6.581, 5.814], [9.339, 2.08, 12.002], [7.717, 8.217, 6.488], [4.282, 5.763, 9.802], [3.365, 7.484, 8.018], [2.111, 4.739, 6.538], [7.536, 8.639, 12.078], [8.258, 4.146, 8.999], [6.875, 0.624, 7.549], [3.033, 4.495, 7.833], [9.944, 7.774, 8.102], [7.077, 4.885, 14.136], [0.179, 3.036, 11.881], [5.924, 9.937, 7.001], [8.842, 2.826, 8.247], [9.982, 9.684, 10.008], [4.935, 7.755, 5.937], [0.576, 4.932, 7.036], [10.242, 9.147, 5.908], [9.927, 7.103, 10.626], [8.587, 10.496, 9.943], [5.756, 2.658, 9.674], [5.98, 1.523, 8.541], [5.396, 4.508, 16.148], [5.989, 3.784, 14.838], [8.749, 4.726, 10.444], [0.037, 4.018, 19.454], [1.67, 0.915, 8.764], [10.326, 1.927, 6.278], [8.086, 10.448, 8.394], [2.113, 4.216, 10.41], [9.191, 5.648, 12.788], [5.244, 9.552, 16.725], [9.875, 6.378, 18.703], [1.412, 4.653, 24.561], [8.434, 10.19, 19.346], [8.417, 6.098, 23.031], [8.362, 3.441, 20.624], [8.508, 8.735, 20.711], [10.226, 7.59, 20.378], [8.372, 4.389, 17.404], [1.285, 1.183, 20.766], [6.66, 2.262, 22.555], [10.134, 2.374, 20.478], [1.405, 2.209, 24.499], [7.06, 1.131, 18.684], [3.16, 3.505, 24.138], [3.311, 4.519, 18.221], [6.662, 3.512, 24.142], [1.812, 0.138, 17.355], [4.915, 9.904, 24.558], [1.351, 5.092, 18.233], [10.159, 7.505, 22.54], [2.934, 7.626, 20.396], [8.428, 0.97, 20.907], [1.377, 6.304, 20.911], [5.039, 0.028, 18.844], [1.293, 10.341, 19.278], [6.665, 10.232, 22.745], [8.418, 9.91, 24.556], [6.673, 2.278, 20.373], [3.165, 4.976, 22.746], [1.042, 3.298, 17.071], [6.778, 7.522, 20.387], [10.161, 10.231, 22.734], [6.578, 9.131, 19.165], [3.16, 2.255, 22.55], [10.165, 9.114, 18.79], [4.915, 0.846, 23.036], [10.165, 8.759, 24.124], [1.412, 0.843, 23.023], [10.154, 2.259, 22.544], [9.973, 1.158, 18.828], [5.177, 0.926, 20.688], [8.427, 6.271, 20.918], [8.413, 2.217, 24.507], [4.915, 6.094, 23.034], [10.499, 8.314, 15.388], [3.166, 8.757, 24.128], [6.675, 7.51, 22.549], [3.168, 7.503, 22.545], [3.167, 10.228, 22.737], [4.909, 4.656, 24.566], [9.484, 4.163, 14.891], [2.192, 7.003, 18.637], [1.414, 7.462, 24.493], [3.364, 9.455, 19.32], [10.022, 9.918, 14.332], [8.453, 4.952, 19.31], [8.424, 7.466, 24.506], [6.664, 4.983, 22.752], [6.115, 3.892, 19.364], [8.413, 0.85, 23.029], [1.414, 6.09, 23.027], [5.176, 5.106, 18.073], [4.908, 2.212, 24.512], [6.931, 6.296, 18.772], [4.92, 7.463, 24.504], [8.414, 4.66, 24.563], [10.164, 4.977, 22.742], [4.856, 6.823, 20.663], [6.67, 8.76, 24.134], [10.16, 3.506, 24.134], [1.416, 9.904, 24.548], [4.299, 0.962, 13.696], [6.625, 7.603, 15.49], [6.66, 2.367, 15.094], [1.309, 8.874, 20.707], [2.63, 0.394, 13.076], [8.761, 0.188, 15.608], [4.715, 7.023, 17.458], [6.129, 8.828, 12.858], [4.11, 7.831, 15.073], [5.313, 6.717, 13.399], [1.458, 0.246, 14.441], [8.268, 3.093, 12.683], [6.462, 10.493, 14.8], [9.137, 6.437, 16.208], [4.575, 2.371, 12.502], [2.066, 8.194, 16.576], [9.354, 2.426, 16.66], [2.823, 2.053, 16.357], [4.421, 1.527, 17.797], [0.944, 6.008, 16.524]]}, "structure_after_r2SCAN": {"cell_angstrom": [10.5, 10.5, 30.0], "elements": "Si O Si O O O O O O Si O O O O Si Si O Si O Si O O O O Si O Si Si O O Si O O Si Si Si O O O Si O Si O O O Si Si Si Si O O O O O O O O O O O Si Si O O Si O O Si O O O O O O O Hf Hf O O Hf O O O Hf O O Hf O Hf O O Hf O Hf O O Hf Hf O O Hf O O Hf O O O O Hf Hf Hf O O O O O Hf O Hf O O O O O O O O Hf Hf O O O Hf Hf Hf O O O O O O Hf Hf O O O O O Ga O O O O Ac O O Ac Ac Ga Ac Ac Ac O O", "tags": "00010100001101010001111001111001111101100101001000011001000111011110001111212111112121212121211111221211212122221112212222211211122122121222122211111111111111111111", "positions_angstrom": [[9.522, 5.212, 6.656], [1.116, 10.161, 7.867], [8.882, 2.516, 6.65], [1.585, 8.198, 9.823], [2.77, 6.05, 5.824], [9.905, 0.744, 12.797], [8.828, 3.955, 5.873], [6.67, 3.954, 9.222], [2.35, 8.626, 5.942], [1.227, 9.735, 6.277], [8.649, 8.784, 13.037], [7.471, 6.942, 11.439], [7.623, 1.512, 6.382], [4.206, 8.336, 10.244], [9.323, 7.994, 6.596], [3.378, 4.448, 9.389], [2.025, 3.406, 5.562], [4.542, 7.228, 9.107], [2.175, 1.933, 7.612], [2.776, 9.164, 10.4], [7.443, 9.558, 10.755], [0.952, 1.824, 9.853], [2.65, 2.079, 11.982], [5.944, 7.46, 8.288], [6.15, 8.318, 6.908], [2.526, 9.415, 11.958], [8.569, 4.207, 13.627], [-0.012, 8.147, 9.6], [2.833, 0.087, 9.594], [8.635, 5.38, 8.024], [1.447, 2.0, 6.155], [5.841, 2.131, 11.2], [8.721, 1.418, 10.58], [5.126, 7.722, 16.259], [8.862, 6.038, 11.296], [1.517, 2.812, 11.032], [1.71, 0.561, 5.434], [4.227, 3.118, 9.568], [4.808, 3.697, 13.588], [3.375, 7.465, 6.392], [9.518, 6.581, 5.814], [9.401, 1.981, 11.975], [7.717, 8.217, 6.488], [4.282, 5.763, 9.794], [3.365, 7.484, 8.018], [2.111, 4.739, 6.538], [7.454, 8.534, 12.009], [8.258, 4.146, 8.999], [6.875, 0.624, 7.549], [3.033, 4.495, 7.833], [9.944, 7.774, 8.102], [7.055, 4.7, 14.171], [0.15, 3.058, 11.825], [5.924, 9.937, 7.001], [8.842, 2.826, 8.247], [9.945, 9.616, 10.026], [4.935, 7.755, 5.937], [0.576, 4.932, 7.036], [10.242, 9.147, 5.908], [9.958, 7.013, 10.639], [8.549, 10.428, 9.959], [5.761, 2.651, 9.677], [5.98, 1.523, 8.541], [5.232, 4.286, 16.094], [5.934, 3.598, 14.83], [8.781, 4.666, 10.434], [-0.206, 3.693, 19.364], [1.67, 0.915, 8.764], [10.326, 1.927, 6.278], [8.086, 10.448, 8.394], [2.119, 4.207, 10.405], [9.124, 5.518, 12.804], [5.079, 9.296, 16.702], [9.683, 6.069, 18.668], [1.183, 4.338, 24.506], [8.215, 9.884, 19.318], [8.188, 5.783, 22.975], [8.143, 3.132, 20.562], [8.291, 8.432, 20.676], [10.014, 7.29, 20.329], [8.118, 4.165, 17.329], [1.067, 0.896, 20.724], [6.431, 1.948, 22.5], [9.91, 2.075, 20.428], [1.176, 1.895, 24.443], [6.87, 0.84, 18.647], [2.932, 3.191, 24.082], [3.138, 4.256, 18.199], [6.433, 3.198, 24.086], [1.634, -0.122, 17.363], [4.686, 9.589, 24.502], [1.167, 4.83, 18.207], [9.93, 7.19, 22.484], [2.727, 7.35, 20.35], [8.207, 0.67, 20.868], [1.154, 6.0, 20.848], [4.823, -0.258, 18.814], [1.063, 10.05, 19.248], [6.436, 9.917, 22.689], [8.189, 9.595, 24.5], [6.453, 1.986, 20.312], [2.936, 4.662, 22.69], [0.89, 3.095, 17.038], [6.557, 7.227, 20.342], [9.933, 9.917, 22.678], [6.359, 8.84, 19.135], [2.931, 1.94, 22.494], [9.939, 8.802, 18.74], [4.686, 0.532, 22.98], [9.936, 8.444, 24.068], [1.184, 0.529, 22.967], [9.925, 1.944, 22.488], [9.758, 0.843, 18.803], [4.964, 0.626, 20.655], [8.202, 5.963, 20.865], [8.184, 1.902, 24.452], [4.686, 5.78, 22.979], [10.415, 8.126, 15.245], [2.937, 8.443, 24.072], [6.446, 7.196, 22.493], [2.94, 7.189, 22.49], [2.938, 9.913, 22.682], [4.68, 4.341, 24.51], [9.468, 3.99, 14.891], [2.026, 6.734, 18.606], [1.186, 7.147, 24.438], [3.159, 9.16, 19.298], [10.005, 9.756, 14.247], [8.231, 4.652, 19.256], [8.196, 7.152, 24.45], [6.435, 4.668, 22.696], [5.93, 3.618, 19.315], [8.184, 0.536, 22.974], [1.185, 5.775, 22.971], [4.991, 4.856, 18.038], [4.679, 1.898, 24.456], [6.724, 6.036, 18.731], [4.691, 7.148, 24.448], [8.185, 4.346, 24.507], [9.935, 4.662, 22.686], [4.638, 6.51, 20.611], [6.441, 8.445, 24.078], [9.931, 3.192, 24.078], [1.187, 9.589, 24.493], [4.252, 0.83, 13.631], [6.518, 7.39, 15.471], [6.598, 2.179, 15.057], [1.085, 8.58, 20.673], [2.549, 0.32, 13.076], [8.69, 0.04, 15.432], [4.534, 6.768, 17.385], [6.057, 8.652, 12.799], [4.022, 7.607, 14.99], [5.282, 6.479, 13.403], [1.453, 0.073, 14.471], [8.283, 2.918, 12.69], [6.336, 10.28, 14.814], [9.012, 6.25, 16.207], [4.553, 2.244, 12.481], [1.971, 7.958, 16.542], [9.195, 2.202, 16.686], [2.677, 1.836, 16.37], [4.307, 1.274, 17.782], [0.811, 5.794, 16.51]]}, "run_times": ["melt and quench of 2 cells with the learned potential PET-MAD, 64 runs (164 atoms): 3,773 to 7,438 s each on 4 vCPUs (AMD EPYC).", "r²SCAN relaxation, 128 runs (164 atoms): 340 to 8,489 s each on 16 vCPUs (AMD EPYC, Intel Xeon).", "HSE06 single point, 4 runs (164 atoms): 819 to 1,460 s each on 16 vCPUs (AMD EPYC)."]}